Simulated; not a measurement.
{"formula": "HfO2", "space_group": "I4_1/amd", "property": "Seebeck coefficient against doping and temperature", "of": {"carriers": "holes"}, "method": {"name": "Boltzmann equation at a constant relaxation time, on r²SCAN's bands with spin–orbit coupling", "program": "The DFT code and BoltzTraP2 26.3.1", "known_error": "In our only tests with gaps over 1 eV in r²SCAN, on three oxides and TiCoSb, whose gaps reach 2.2 eV, it fell short of all 14 measured coefficients, typically by a third."}, "notes": ["BoltzTraP2 interpolated the bands from 210 k-points that symmetry leaves distinct, and misses further points near the edges by about 1 meV.", "Each mass is that of one parabolic band with as many holes and the same conductivity or Seebeck coefficient.", "The values without an axis are for grains of all orientations side by side.", "While one sign of carrier conducts, the coefficient depends on how the relaxation time changes with energy, and not on its length. The second set of values has scattering in proportion to the density of states, which in doped crystals missed measurements by more, nearly always falling short, and sometimes had the wrong sign.", "Doping only moves the Fermi level in the static crystal's bands, which is crude at 10²¹ per cm³. Phonon drag and polarons are left out, and whether the crystal can be so doped or so heated isn't calculated.", "The remaining notes are on the crystal's structure and ground state.", "The gap in r²SCAN is typically 20 to 30% too narrow, by our tests."], "caution": "Some of these results are doubtful; see the notes after them.", "structure": {"origin_choice": 2, "cell": {"a": 3.993, "c": 10.546}, "sites": [["Hf", "4a", 0, 0.75, 0.125], ["O", "8e", 0, 0.25, 0.0771]], "relaxed_in": "r²SCAN", "starting_structure": "a calculated one from the Open Quantum Materials Database"}, "values": {"net_doping_per_cm3": [1e+18, 1e+19, 1e+20, 1e+21], "seebeck_coefficient_microvolt_per_K": {"300 K": [704, 507, 317, 165], "600 K": [832, 633, 436, 247], "900 K": [877, 679, 481, 285]}, "seebeck_coefficient_with_scattering_by_density_of_states_microvolt_per_K": {"300 K": [570, 373, 185, 55], "600 K": [719, 521, 326, 153], "900 K": [799, 601, 404, 216]}, "seebeck_coefficient_by_axis_microvolt_per_K": {"a": {"300 K": [694, 497, 309, 166], "600 K": [834, 636, 439, 252], "900 K": [881, 683, 484, 289]}, "c": {"300 K": [738, 540, 344, 162], "600 K": [823, 625, 427, 232], "900 K": [866, 667, 469, 272]}}, "conductivity_over_relaxation_time_1e18_per_ohm_m_s": {"300 K": [0.017, 0.17, 1.6, 14], "600 K": [0.012, 0.12, 1.2, 11], "900 K": [0.0094, 0.094, 0.94, 9.1]}, "conductivity_over_relaxation_time_by_axis_1e18_per_ohm_m_s": {"a": {"300 K": [0.019, 0.19, 1.8, 15], "600 K": [0.013, 0.13, 1.3, 12], "900 K": [0.011, 0.11, 1.1, 10]}, "c": {"300 K": [0.012, 0.12, 1.2, 12], "600 K": [0.0088, 0.088, 0.88, 8.3], "900 K": [0.0067, 0.067, 0.67, 6.4]}}, "fermi_level_below_the_valence_band_top_eV": {"300 K": [-0.13, -0.07, -0.01, 0.06], "600 K": [-0.35, -0.24, -0.12, 0.01], "900 K": [-0.6, -0.42, -0.24, -0.06]}, "conductivity_mass_in_electron_masses": {"300 K": [1.7, 1.7, 1.7, 2.1], "600 K": [2.4, 2.4, 2.4, 2.6], "900 K": [3.0, 3.0, 3.0, 3.1]}, "seebeck_mass_in_electron_masses": {"300 K": [5.1, 5.1, 5.4, 7.0], "600 K": [6.9, 6.9, 6.9, 7.1], "900 K": [6.5, 6.5, 6.5, 6.5]}, "highest_power_factor_over_relaxation_time_1e10_W_per_m_K2_s": {"300 K": 37, "600 K": 67, "900 K": 73}, "doping_at_that_power_factor_per_cm3": {"300 K": 1e+21, "600 K": 1e+21, "900 K": 1e+21}, "seebeck_coefficient_at_that_power_factor_microvolt_per_K": {"300 K": 165, "600 K": 247, "900 K": 285}, "gap_of_these_bands_eV": 5.02}, "ground_state": {"method": "r²SCAN", "program": "dft", "energy_above_hull_meV_per_atom": 33, "magnetic_order": "none"}, "notes_on_the_results": {"notes": ["The bands have a gap of 5.02 eV, against a gap of 5.03 eV without spin–orbit coupling.", "Within 0.3 eV of their top, the valence bands have maxima at the zone-boundary point k = (0, 0, 1) (one valley, shared by 2 bands) and at a point near k = (0.42, 0.42, 0) (4 valleys, 0.04 eV lower). Here k is in the reciprocal axes of the conventional cell. Valleys with a barrier of under 15 meV between them count as one.", "The highest power factor is sought among the dopings of 10¹⁷ to 10²¹ per cm³ that give the coefficient the carriers' own sign, and leave the Fermi level within 0.5 eV of the gap. At 300, 600 and 900 K it is still rising at one of those limits.", "The remaining notes are on the crystal's structure and ground state.", "The crystal lies 33 meV per atom above another structure of this formula, a measured one (COD 1528988) in space group P2_1/c."]}, "run_times": {"this_property": ["r²SCAN+SOC single point with band energies, 2 runs (6 atoms, 128 k-points): 19 s (bands at 23 k-points) and 20 s (bands at 60 k-points) on 4 vCPUs (Intel Xeon).", "r²SCAN+SOC single point with band energies (6 atoms, 128 k-points, bands at 163 k-points): 13 s on 16 vCPUs (Intel Xeon).", "BoltzTraP2, band interpolation and Boltzmann transport (6 atoms, 8 bands, 210 irreducible k-points): 8 s on 4 vCPUs (Intel Xeon).", "BoltzTraP2, band interpolation and search for valleys (6 atoms, 8 bands, 210 irreducible k-points): 4 s on 4 vCPUs (Intel Xeon).", "Together these used 6.9 vCPU-minutes."]}}